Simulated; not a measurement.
{"formula": "V3Te2Se2", "space_group": "C2/m", "property": "magnetic ground state among collinear orders", "method": {"name": "r²SCAN", "program": "dft", "known_error": "On metals of V to Ni other than oxides and halides in our tests, it told rightly whether a magnet has a net moment or is an antiferromagnet in 82 of 96, made strong magnets' net moments 14% too large on average, and gave moments to 13 of 22 that have no magnetic order. Its competing phases and elements may have used any of our builds. Put on one zero, their energies agreed within 0.13 meV per atom in nine of ten, but about one magnetic run in fifty ended in another state."}, "notes": ["The moments are spins alone, and a site's is that within a sphere whose radius is about 0.4 of its atom's shortest bond.", "A label such as V1 counts that element's sites, in the structure's order.", "The values with spin–orbit coupling rest on a further run, with no atom moved and the spins started along c. All the others leave it out.", "Plain r²SCAN's moments in the antiferromagnetic metals that we tested were about right where the measured ones are large, but 1 to 2 μB too high where those are about 2 μB or less. Plain r²SCAN also gives moments, small or large, to many metals that have no magnetic order.", "r²SCAN's large moments on V made several metals' volumes over 5% too large in our tests."], "caution": "Some of these results are doubtful; see the notes after them.", "structure": {"cell": {"a": 13.805, "b": 3.816, "c": 6.618, "beta": 117.32}, "sites": [["V", "2a", 0, 0, 0], ["V", "4i", 0.2585, 0, 0.2062], ["Te", "4i", 0.3663, 0, 0.6935], ["Se", "4i", 0.1195, 0, 0.7977]], "relaxed_in": "r²SCAN", "starting_structure": "a calculated one from the Alexandria database"}, "values": {"magnetic_order": "antiferromagnetic", "kind_of_order_is_decided_in_this_method": true, "net_moment_μB_per_formula_unit": 0.0, "site_moments_μB": {"V1": [1.98, -1.98], "V2": [1.96, -1.96], "Se": [0.05, -0.05]}, "with_spin_orbit": {"sizes_of_spin_moments_μB": {"V": 1.97}}, "without_it_on_the_same_k_points": {"sizes_of_spin_moments_μB": {"V": 1.97}}, "list_of_orders": [{"order": "the ground state's order (spins opposed in none of the V1–V2 pairs at 3.18 Å, half of the V2–V2 pairs at 3.25 Å, half at 4.43 Å, half of the V1–V2 pairs at 5.13 Å and none of the V2–V2 pairs at 5.98 Å)", "energy_meV_per_magnetic_atom": -28}, {"order": "spins opposed in none of the V1–V2 pairs at 3.18 Å, half of the V2–V2 pairs at 3.25 Å, half at 4.43 Å, half of the V1–V2 pairs at 5.13 Å and all of the V2–V2 pairs at 5.98 Å", "energy_meV_per_magnetic_atom": -28}, {"order": "parallel spins", "energy_meV_per_magnetic_atom": 0}, {"order": "spins opposed in all of the V1–V2 pairs at 3.18 Å, none of the V2–V2 pairs at 3.25 Å, none at 4.43 Å, all of the V1–V2 pairs at 5.13 Å and none of the V2–V2 pairs at 5.98 Å", "energy_meV_per_magnetic_atom": 15.3}]}, "ground_state": {"method": "r²SCAN", "program": "dft", "energy_above_hull_meV_per_atom": 13}, "notes_on_the_results": {"notes": ["By their coarse meshes of k-points, the list's energies can be several meV off.", "Spins are parallel out to 3.18 Å, and opposed in half of the V2–V2 pairs at 3.25 Å and in all of the V1–V1 pairs at 3.82 Å. The spins form alternating (1 1 −1) layers, 3.3 Å apart.", "This is the lowest state found from 21 collinear starts. The list's distances and energies, per V, are from rougher runs with fewer k-points, on one structure close to the final one. With the two compared states relaxed and with the full k-points, this state lies 27 meV per V below parallel spins. The list leaves out further states, from +33 up.", "In its magnetic order, a distortion strains the crystal by up to 1.1% and shifts atoms by up to 0.04 Å, which is averaged out in the structure that is given. Before that averaging, V2 has 3 Se (1 at 2.50, 1 at 2.52 and 1 at 2.58 Å).", "The ground state's bands, in r²SCAN, touch or overlap only slightly, and that functional can close a real gap."]}}